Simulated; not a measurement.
{"formula": "BaMg(SO4)2", "space_group": "R-3", "property": "Seebeck coefficient against doping and temperature", "of": {"carriers": "holes"}, "method": {"name": "Boltzmann equation at a constant relaxation time, on HSE06's bands with spin–orbit coupling, as our own script fitted them to its levels and r²SCAN's", "program": "The DFT code and BoltzTraP2 26.3.1", "known_error": "In our only tests with gaps over 1 eV in r²SCAN, on three oxides and TiCoSb, whose gaps reach 2.2 eV, it fell short of all 14 measured coefficients, typically by a third."}, "notes": ["BoltzTraP2 interpolated the bands from 114 k-points that symmetry leaves distinct, and misses further points near the edges by about 1 meV.", "Each mass is that of one parabolic band with as many holes and the same conductivity or Seebeck coefficient.", "The values without an axis are for grains of all orientations side by side.", "While one sign of carrier conducts, the coefficient depends on how the relaxation time changes with energy, and not on its length. The second set of values has scattering in proportion to the density of states, which in doped crystals missed measurements by more, nearly always falling short, and sometimes had the wrong sign.", "Doping only moves the Fermi level in the static crystal's bands, which is crude at 10²¹ per cm³. Phonon drag and polarons are left out, and whether the crystal can be so doped or so heated isn't calculated.", "The remaining notes are on the crystal's structure and ground state.", "The gap in r²SCAN is typically 20 to 30% too narrow, by our tests."], "caution": "Some of these results are doubtful; see the notes after them.", "values": {"net_doping_per_cm3": [1e+18, 1e+19, 1e+20, 1e+21], "seebeck_coefficient_microvolt_per_K": {"300 K": [725, 527, 333, 156], "600 K": [819, 620, 423, 230], "900 K": [871, 672, 474, 278]}, "seebeck_coefficient_with_scattering_by_density_of_states_microvolt_per_K": {"300 K": [622, 425, 236, 92], "600 K": [744, 546, 349, 162], "900 K": [808, 610, 412, 218]}, "seebeck_coefficient_by_axis_microvolt_per_K": {"a": {"300 K": [732, 534, 339, 162], "600 K": [822, 623, 426, 232], "900 K": [871, 673, 474, 278]}, "c": {"300 K": [693, 495, 300, 122], "600 K": [800, 602, 405, 217], "900 K": [868, 669, 471, 278]}}, "conductivity_over_relaxation_time_1e18_per_ohm_m_s": {"300 K": [0.0055, 0.055, 0.54, 4.9], "600 K": [0.0037, 0.037, 0.36, 3.4], "900 K": [0.0025, 0.025, 0.25, 2.4]}, "conductivity_over_relaxation_time_by_axis_1e18_per_ohm_m_s": {"a": {"300 K": [0.0068, 0.068, 0.67, 6.3], "600 K": [0.0047, 0.047, 0.47, 4.4], "900 K": [0.0033, 0.033, 0.33, 3.1]}, "c": {"300 K": [0.0029, 0.028, 0.28, 2.1], "600 K": [0.0015, 0.015, 0.15, 1.3], "900 K": [0.001, 0.01, 0.099, 0.93]}}, "fermi_level_below_the_valence_band_top_eV": {"300 K": [-0.15, -0.09, -0.02, 0.05], "600 K": [-0.37, -0.25, -0.13, 0.0], "900 K": [-0.62, -0.44, -0.26, -0.08]}, "conductivity_mass_in_electron_masses": {"300 K": [5.1, 5.1, 5.2, 5.8], "600 K": [7.7, 7.7, 7.8, 8.4], "900 K": [11, 11, 11, 12]}, "seebeck_mass_in_electron_masses": {"300 K": [6.0, 6.0, 6.1, 6.5], "600 K": [6.2, 6.2, 6.2, 6.2], "900 K": [6.2, 6.2, 6.2, 6.1]}, "highest_power_factor_over_relaxation_time_1e10_W_per_m_K2_s": {"300 K": 12, "600 K": 18, "900 K": 18}, "doping_at_that_power_factor_per_cm3": {"300 K": 1e+21, "600 K": 1e+21, "900 K": 1e+21}, "seebeck_coefficient_at_that_power_factor_microvolt_per_K": {"300 K": 156, "600 K": 230, "900 K": 278}, "gap_of_these_bands_eV": 8.14}, "structure": {"cell": {"a": 4.903, "c": 21.958}, "sites": [["Ba", "3a", 0, 0, 0], ["Mg", "3b", 0, 0, 0.5], ["S", "6c", 0, 0, 0.2431], ["O", "6c", 0, 0, 0.3109], ["O", "18f", 0.0249, 0.2986, 0.2227]], "relaxed_in": "r²SCAN", "starting_structure": "a calculated one from the Alexandria database"}, "ground_state": {"method": "r²SCAN", "program": "dft", "energy_above_hull_meV_per_atom": 5, "magnetic_order": "none"}, "notes_on_the_results": {"notes": ["The holes are so heavy that they may hop rather than move in bands, which the calculation assumes.", "The bands are r²SCAN's, corrected by a fit to HSE06's own levels at 50 k-points. Near the edges the fit misses a point that is left out of it by about 1 meV, on average.", "The bands have a gap of 8.14 eV, against a gap of 7.00 eV in r²SCAN with spin–orbit coupling.", "Within 0.3 eV of their top, the valence bands have maxima at the zone-boundary point k = (0, 0, 1.5) (one valley), at the zone-boundary point k = (0, 0, 1.5) (one valley, 0.04 eV lower), at a point near k = (0.57, −0.27, 0.77) (2 valleys, 0.21 eV lower), at the zone-boundary point k = (0, 0.5, 1) (3 valleys, 0.23 eV lower) and further off at other points. Here k is in the reciprocal axes of the conventional cell. Valleys with a barrier of under 15 meV between them count as one.", "The highest power factor is sought among the dopings of 10¹⁷ to 10²¹ per cm³ that give the coefficient the carriers' own sign, and leave the Fermi level within 0.5 eV of the gap. At 300, 600 and 900 K it is still rising at one of those limits."]}, "run_times": {"this_property": ["r²SCAN+SOC single point with band energies, 4 runs (12 atoms, 81 k-points): from 8 s (bands at 8 k-points) to 17 s (bands at 46 k-points) on 16 vCPUs (AMD EPYC), summing to 50 s.", "Gaussian-process model of a hybrid's correction to the bands, 3 runs: 1 to 2 s each on 4 vCPUs (AMD EPYC), summing to 4 s.", "HSE06+SOC single point with band energies, 2 runs (12 atoms, 32 k-points, light settings): 71 s (bands at 23 k-points) and 71 s (bands at 19 k-points) on 16 vCPUs (AMD EPYC).", "BoltzTraP2, band interpolation and Boltzmann transport (12 atoms, 9 bands, 114 irreducible k-points): 6 s on 4 vCPUs (AMD EPYC).", "BoltzTraP2, band interpolation and search for valleys (12 atoms, 9 bands, 114 irreducible k-points): 3 s on 4 vCPUs (AMD EPYC).", "Together these used 52 vCPU-minutes."]}}